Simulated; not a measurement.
{"film": "amorphous Ga–Zn oxide (Ga:Zn = 5:1)", "defect": "one added H", "method": "Plane-wave PAW DFT in VASP 6.6.1, with the potentials In_d, Ga_d_GW, Zn, O and H, at 450 eV, in a periodic amorphous cell of about 72 metal atoms, made self-consistent at the one k-point (¼, ¼, ¼). Each run begins with a rough one in PBEsol, which in a charged cell gives a BRMIX warning, as it starts from neutral atoms. Every run is a single point at a structure that r²SCAN relaxed in our DFT code, in a cell that a learned potential had quenched. A defect's structure is a minimum from a search about one site. It needn't be the lowest there, nor its charge the stable one. The cell has one defect for about 100 O, and a uniform background cancels any charge. Its O are matched to the perfect film's by the least movement, which also names any vacant site, and a distance from the defect is from the nearest of that site and its H. r²SCAN and LAK are meta-GGAs, and HSE06 is a screened hybrid. A quadrupole coupling, as NMR sees it, is C_Q = eQV_zz/h, where V_zz is the largest principal value in size of the electric field gradient at the nucleus, with the atoms at rest and no spin. η is that tensor's asymmetry, from 0 to 1, and near 1 the sign of C_Q means little. Q is 2.85783 for ²H, −25.58 for ¹⁷O, 772 for ¹¹⁵In, 107 for ⁷¹Ga and 122 for ⁶⁷Zn, in mb (Pyykkö, Mol. Phys. 116, 1328, 2018), the last good to 8%. The cores are frozen, so their polarisation is left out. The atoms described are any H, any hydroxyl's O, the nearest metal to any H on metal and, where electrons are trapped, the nearby metal or pair of metals whose spheres gain most s electrons in r²SCAN. Beside an H, those must also match the metals that hold the electrons in our DFT code. If that leaves no O or no metal, the most changed one is added, which is that within 4 Å whose 1s level the defect moves most, up or down. In, Ga and Zn count as bonded to O within 2.65, 2.35 and 2.5 Å, and to H within 2.45, 2.2 and 2.25, and H to O within 1.3.", "film's_making": "The film is modelled by 8 cubic, periodic and stoichiometric cells of 174 atoms, with no surface and no hydrogen of their own. A learned potential cooled each from a melt, at 10 K/ps from 1,900 to 700 K, at no pressure. r²SCAN relaxed the cells to zero pressure, though a cube keeps a shear stress of about 1 GPa, and aged them: it put a vacancy (neutral, and +2) or a proton at each O, or a hydride beside each metal atom, relaxed, undid that and relaxed again, and kept any form that was over 0.04 eV lower with no O–O or metal–metal bond. A wider search can still find lower ones. A sputtered or ALD film isn't made so, and its structure may differ.", "known_errors": "Against PySCF's r²SCAN with all electrons in 11 small molecules, the gradients at In, Ga and Zn were on average 10 to 12% too small with the usual potentials, and 2 to 4% with semicore ones, which free the next s and p shells. With either they were about 4% too small at O, and 3% too large at H. In four cells of amorphous InGaZnO₄, semicore potentials raised In's by 10%, Ga's by 9% and Zn's by 4%. No value here is corrected for that. In five defects' cells with the usual potentials, a cutoff of 600 eV or four k-points moved an element's in r²SCAN by under 1% on average. No larger cell was tried, and no second code has repeated a film.", "lab_check": "Against seven measured couplings of Zn, Ga and O in crystalline oxides and hydroxides, r²SCAN's median miss was 20%, which misses our bar of 15%, LAK's 20% and HSE06's 18%. r²SCAN's were 20 to 26% too small at three Ga, 43% at the one Zn, and up to 17% too large at three O. With semicore potentials, which we tried afterwards, its median miss was 18%. We found none at In or H, or in a film.", "series": "Quadrupole couplings: added H atoms in amorphous Ga–Zn oxide (Ga:Zn = 5:1)", "cell": {"name": "cell 4, site 169, from a later search", "atoms_with_no_defect": "Ga60 Zn12 O102", "side_Å": 12.78, "film's_density_g/cm³": 5.2}, "charge": "+1", "hydrogen_is": "a hydroxyl", "atoms_within_4_Å_of_the_defect_or_described_below,_by_their_numbers_in_this_cell,_xyz_in_Å": "H 174: 0.00 0.00 0.00; O 169: -0.98 -0.16 0.12; O 120: 1.56 0.12 -0.01; Ga 46: 1.66 1.12 1.54; Ga 37: -1.58 -1.83 0.84; Ga 11: 1.71 0.93 -1.66; Ga 53: -2.44 0.87 0.69; O 127: 0.75 2.51 -0.92; O 103: 0.36 1.05 -2.94; O 98: -1.21 -1.18 2.72; O 87: 2.30 -0.52 2.23; O 115: 0.44 1.62 2.79; Ga 24: 2.96 -1.20 0.65; O 132: -3.23 -0.82 0.90; Ga 59: -0.94 0.54 3.41; O 173: -2.02 -2.84 -0.82; O 119: 2.53 -2.50 -0.54; O 163: -0.54 -3.39 1.07; O 78: -2.21 1.65 2.34; O 160: 2.36 -0.58 -2.79; Zn 67: -0.16 2.89 -2.65; O 129: -3.48 1.75 -0.48; O 124: 2.59 2.69 1.30", "about_this_form": ["The perfect film here is a lower form of the cell, to which the search for this defect led.", "The film doesn't go back once this defect is undone, so its changes include a lasting rearrangement."], "nuclei": [{"nucleus": "²H of atom 174", "is": "a hydroxyl's H", "neighbours_(and_how_many_O_each_metal_has)": "nearest O at 0.997 and 1.57 Å; its O has Ga at 1.88 Å (4 O), Ga at 1.91 Å (5 O)", "C_Q_MHz": {"r²SCAN": 0.194, "LAK": 0.193, "HSE06": 0.194}, "η": {"r²SCAN": 0.05, "LAK": 0.05, "HSE06": 0.05}}, {"nucleus": "¹⁷O of atom 169", "is": "a hydroxyl's O", "neighbours_(and_how_many_O_each_metal_has)": "Ga at 1.88 Å (4 O), Ga at 1.91 Å (5 O); H at 0.997 Å", "from_the_defect_Å": 1.0, "in_the_perfect_film": "Ga at 1.86 Å (4 O), Ga at 1.86 Å (4 O), Ga at 1.95 Å (5 O)", "moved_from_there_Å": 0.23, "in_the_perfect_film_in_r²SCAN": {"C_Q_MHz": 5.03, "η": 0.53}, "C_Q_MHz": {"r²SCAN": 6.52, "LAK": 6.29, "HSE06": 6.66}, "η": {"r²SCAN": 0.49, "LAK": 0.53, "HSE06": 0.49}}, {"nucleus": "⁶⁷Zn of atom 67", "is": "the most changed metal within 4 Å", "neighbours": "O at 1.94, 1.99, 2.01, 2.04 and 2.41 Å; nearest metal Ga at 2.77 Å", "from_the_defect_Å": 3.93, "in_the_perfect_film": "O at 1.94, 2.04, 2.13, 2.16 and 2.26 Å; nearest metal Ga at 2.77 Å", "moved_from_there_Å": 0.12, "in_the_perfect_film_in_r²SCAN": {"C_Q_MHz": -20.2, "η": 0.35}, "C_Q_MHz": {"r²SCAN": -14.3, "LAK": -14.6, "HSE06": -14.8}, "η": {"r²SCAN": 0.87, "LAK": 0.87, "HSE06": 0.86}}], "other_atoms_within_4_Å": {"columns": "the atom (and its neighbours), its distance from the defect in Å, C_Q in MHz in the perfect film in r²SCAN, the same here in r²SCAN, LAK and HSE06, and η here in r²SCAN", "rows": ["O 120 (Ga3) 1.57 5.95 -3.04 -2.91 -3.16 0.77", "Ga 46 (4 O) 2.53 -14.3 29.5 29.5 30.4 0.40", "Ga 37 (5 O) 2.56 -27.1 -19.8 -20.0 -20.7 0.87", "Ga 11 (5 O, was 4 O) 2.56 -16.1 -13.2 -13.3 -13.7 0.53", "Ga 53 (4 O) 2.68 -18.5 19.3 19.4 20.1 0.62", "O 127 (Ga2Zn) 2.77 4.52 -3.52 -3.30 -3.64 0.62", "O 103 (Ga2Zn) 3.14 5.07 3.74 3.35 3.96 0.36", "O 98 (Ga3) 3.20 6.60 6.24 5.87 6.44 0.11", "O 87 (Ga3, was Ga2) 3.24 4.99 5.66 5.30 5.85 0.30", "O 115 (Ga2Zn) 3.25 -4.39 6.15 5.83 6.27 0.31", "Ga 24 (5 O) 3.26 -12.0 -16.1 -16.1 -16.7 0.56", "O 132 (Ga3Zn, was Ga3) 3.45 4.56 4.08 3.88 4.26 0.59", "Ga 59 (5 O) 3.58 26.2 14.7 14.9 15.3 0.48", "O 173 (Ga3) 3.58 4.84 4.91 4.43 5.18 0.45", "O 119 (Ga2Zn) 3.59 5.29 5.57 5.16 5.75 0.30", "O 163 (Ga3) 3.60 4.99 -4.71 -4.48 -4.88 0.78", "O 78 (Ga3, was Ga4) 3.62 3.30 4.13 3.93 4.25 0.76", "O 160 (Ga3) 3.70 4.96 5.07 4.68 5.24 0.70", "O 129 (Ga2Zn) 3.93 5.91 6.08 5.68 6.27 0.84", "O 124 (Ga3, was Ga2Zn) 3.95 5.00 5.15 4.82 5.36 0.27"]}, "run_times": ["r²SCAN ground state, with core levels and field gradients, in VASP, 2 runs (174 to 175 atoms): 511 to 599 s each on 16 vCPUs (AMD EPYC).", "LAK ground state, with core levels and field gradients, in VASP (175 atoms): 725 s on 16 vCPUs (AMD EPYC).", "HSE06 ground state, with core levels and field gradients, in VASP (175 atoms): 3,173 s on 16 vCPUs (AMD EPYC)."]}